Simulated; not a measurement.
{"formula": "RbTlGeOS2", "space_group": "C2/m", "property": "band gap", "method": {"name": "HSE06, without phonons or spin–orbit coupling, but for the values that name the coupling", "program": "dft", "known_error": "In our tests on 56 compounds of Tl, Pb or Bi, HSE06 without spin–orbit coupling missed the measured gap by 0.5 eV on average, and was usually too wide."}, "notes": ["HSE06's band edges were sought on its k-mesh, at points where the ground state's bands lie at or near their edges, and where its own levels pointed to a narrower gap. So a place that symmetry doesn't fix is usually taken from those bands, and is only rough.", "The change that spin–orbit coupling makes to the gap is from HSE06 made self-consistent with it.", "In our tests on 16 gaps under 4 eV, HSE06 with the coupling was 0.2 eV narrower than measured on average, and it can be 1 eV narrower in an ionic crystal.", "Coordinates of k are in the reciprocal axes of the conventional cell."], "structure": {"cell": {"a": 12.781, "b": 6.507, "c": 9.568, "beta": 129.32}, "sites": [["Rb", "4i", 0.2334, 0, 0.1327], ["Tl", "4i", 0.0949, 0, 0.3744], ["Ge", "4i", 0.3977, 0, 0.8245], ["O", "4g", 0, 0.3042, 0], ["S", "4i", 0.1956, 0, 0.7417], ["S", "4i", 0.4152, 0, 0.6154]], "relaxed_in": "r²SCAN+rVV10", "starting_structure": "a calculated one from the Open Quantum Materials Database"}, "values": {"band_gap_eV": 3.3, "gap_type": "indirect", "valence_top_at": "zone-boundary point k = (0.5, 0.5, 0)", "conduction_bottom_at": "near k = (0.01, 0.65, −0.01)", "least_direct_gap_eV": 3.41, "least_direct_gap_at": "near k = (0.3, 0.5, 0)", "band_gap_with_spin_orbit_eV": 3.13, "least_direct_gap_with_spin_orbit_eV": 3.24}, "ground_state": {"method": "r²SCAN+rVV10", "program": "dft", "energy_above_hull_meV_per_atom": 26, "band_gap_eV": 2.76, "band_gap_with_spin_orbit_eV": 2.62, "magnetic_order": "none"}, "notes_on_the_results": {"notes": ["The remaining notes are on the crystal's structure and ground state.", "The crystal's relaxation began in space group P-1 with 12 atoms in the primitive cell, and ended within 0.03 Å of the higher symmetry of space group C2/m."]}, "run_times": {"this_property": ["HSE06 single point with band energies, 2 runs (12 atoms): 6 s (12 k-points, bands at 4 k-points) and 12 s (40 k-points, bands at 7 k-points) on 16 vCPUs (AMD EPYC).", "HSE06+SOC single point with band energies (12 atoms, 12 k-points, bands at 4 k-points): 57 s on 16 vCPUs (Intel Xeon).", "Together these used 20 vCPU-minutes."]}}